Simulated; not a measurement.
{"formula": "Ba2Pt3ZnSi4", "space_group": "P-4m2", "property": "electric field gradients and quadrupole couplings", "method": {"name": "r²SCAN", "program": "dft", "known_error": "These runs use's own PAW data, which differ from the ground state's."}, "notes": ["The gradients are for atoms at rest. Vzz is the tensor's principal value of largest size. A coupling is the size of eQVzz/h, for the isotope's tabulated quadrupole moment Q (Stone, IAEA, INDC(NDS)-0833, 2021). A site's number counts its element's sites in the structure's order.", "Spin–orbit coupling is left out, which can move the gradients at and beside Pt. In our tests it moved some heavy elements' by next to nothing, and Bi's in Bi₂Se₃ by over half."], "caution": "Some of these results are doubtful; see the notes after them.", "structure": {"cell": {"a": 4.405, "c": 10.174}, "sites": [["Ba", "2g", 0, 0.5, 0.2508], ["Pt", "1a", 0, 0, 0], ["Pt", "2g", 0, 0.5, 0.614], ["Zn", "1b", 0.5, 0.5, 0], ["Si", "1c", 0.5, 0.5, 0.5], ["Si", "1d", 0, 0, 0.5], ["Si", "2g", 0, 0.5, 0.8714]], "relaxed_in": "r²SCAN", "starting_structure": "a guess, made by putting other elements into a known structure and scaling its cell"}, "values": {"sites": {"Ba": {"Vzz_1e21_V_per_m2": 3.98, "asymmetry": 0.83, "isotope": "137Ba", "quadrupole_coupling_size_MHz": 22.7, "highest_NQR_line_MHz": 12.6}, "Pt1": {"Vzz_1e21_V_per_m2": 8.26, "asymmetry": 0.0, "Vzz_axis": "along c"}, "Pt2": {"Vzz_1e21_V_per_m2": -1.49, "asymmetry": 0.31, "Vzz_axis": "at right angles to c"}, "Zn": {"Vzz_1e21_V_per_m2": -1.53, "asymmetry": 0.0, "isotope": "67Zn", "quadrupole_coupling_size_MHz": 4.53, "highest_NQR_line_MHz": 1.36}, "Si1": {"Vzz_1e21_V_per_m2": -3.11, "asymmetry": 0.0}, "Si2": {"Vzz_1e21_V_per_m2": -2.51, "asymmetry": 0.0}, "Si3": {"Vzz_1e21_V_per_m2": -1.24, "asymmetry": 0.54}}}, "ground_state": {"method": "r²SCAN", "program": "dft", "energy_above_hull_meV_per_atom": 121, "magnetic_order": "none"}, "notes_on_the_results": {"notes": ["By Löwdin's projections in the DFT code, Pt1's d orbitals hold 9.04 electrons, and dxy + dx²−y² − (dxz + dyz)/2 − dz² is 0.00, with z along the axis of Vzz; Pt2's d orbitals hold 8.94 electrons, and dxy + dx²−y² − (dxz + dyz)/2 − dz² is +0.04, with z along the axis of Vzz. These counts move charge from anions to cations, so they compare only between sites with like neighbours, and to about 0.03 electron. A positive imbalance makes Vzz more positive, but uneven p orbitals, which aren't counted, often outweigh it.", "The gradient at Pt1 and Pt2 is what is left of large parts that cancel.", "At Ba, Zn, Si1, Si2 and Si3, a coarser mesh of k-points may change the gradient by up to a quarter, or by 0.04 × 10²¹ V/m² where it is small.", "We haven't compared a gradient at Pt1 and Pt2 with measurement, so the known error doesn't cover it.", "Where the asymmetry is near 1, Vzz's sign and axis say little."]}, "run_times": {"this_property": ["r²SCAN single point with electric field gradients (10 atoms, 2,028 k-points): 2.8 min on 4 vCPUs (Intel Xeon).", "r²SCAN single point with electric field gradients on a coarser k-mesh as a check (10 atoms, 968 k-points): 31 s on 4 vCPUs (Intel Xeon).", "r²SCAN single point (10 atoms, 432 k-points): 31 s on 4 vCPUs (AMD EPYC).", "Together these used 15 vCPU-minutes."]}}